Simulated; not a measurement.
{"formula": "Ni5PtZn2", "space_group": "Cmmm", "property": "optical response and colour of a metal", "method": {"name": "r²SCAN", "program": "dft", "known_error": "In our tests on 21 metals, its reflectance near 633 nm missed the measured one by 4 percentage points in the median, but by 19 to 28 in copper, TiN and AuAl₂, and in an earlier test by 38 in VN."}, "notes": ["The spectrum is that of independent particles, without local fields or spin–orbit coupling. The free electrons' damping isn't calculated, but taken as 0.1 eV. The transitions between bands are smeared by 0.1 eV, and their lifetimes, which would smooth peaks and dips, are left out.", "A reflectance is a flat surface's at normal incidence, and the colour is that of its mirror reflection in daylight. They and ε are means over polarisations. The film is free-standing and has that mean ε, and the sunlight is AM1.5G. The sphere is far smaller than the wavelength, and a value for a range is a mean over photon energy.", "These are the figures of the magnetic order that is given, and can change much with that order. The plasma energy and colour can be far off if the moments are false.", "The lowest plasmon is taken as the first energy at which ε₁ rises through zero with an ε₂ under 2, or under 5 if that zero is sharp.", "The remaining notes are on the crystal's structure and ground state.", "r²SCAN can give a metal moments that are too large, or that the real one lacks, and can choose the wrong order."], "values": {"unscreened_plasma_energy_of_free_electrons_eV": 5.34, "least_unscreened_plasma_energy_over_polarisations_eV": 5.12, "polarisation_of_plasmon_and_onset": "none, as they are those of the mean ε", "lowest_plasmon_eV": null, "interband_onset_eV": null, "reflectance_percent": {"450 nm": 60, "550 nm": 65, "633 nm": 66, "650 nm": 66}, "permittivity_at_633_nm": {"ε1": -10, "ε2": 22}, "interband_ε2": {"0.5 eV": 64, "0.75 eV": 58, "1 eV": 51, "1.25 eV": 37, "1.5 eV": 28, "2 eV": 21, "3 eV": 9.9, "5 eV": 6.9}, "plasmonic_quality_−ε1/ε2_at_633_nm": 0.48, "colour_CIELAB": {"L*": 84, "a*": -1, "b*": 4, "C*": 5}, "sunlight_absorbed_by_an_opaque_piece_percent": 32, "daylight_through_a_10_nm_film_percent": 22, "width_of_hyperbolic_range_eV": 0.0, "absorption_of_a_small_sphere_in_water_um2_per_um3": {"400 to 700 nm": 18, "700 to 1350 nm": 3.8}, "mean_interband_ε2_from_800_to_2500_nm": 47}, "structure": {"cell": {"a": 7.201, "b": 7.318, "c": 3.565}, "sites": [["Ni", "2a", 0, 0, 0], ["Ni", "4e", 0.25, 0.25, 0], ["Ni", "4j", 0, 0.242, 0.5], ["Pt", "2b", 0.5, 0, 0], ["Zn", "4h", 0.2419, 0, 0.5]], "relaxed_in": "r²SCAN", "starting_structure": "a calculated one from the Alexandria database"}, "ground_state": {"method": "r²SCAN", "program": "dft", "energy_above_hull_meV_per_atom": 55, "magnetic_order": "ferromagnetic"}, "notes_on_the_results": {"notes": ["The free electrons' plasma energy is 5.34 eV (5.4 along a, 5.1 along b and 5.4 along c). The mean ε₁ first rises through zero at 10.64 eV, but with an ε₂ of 2.4 that is too damped to count as a plasmon. With such a loss a zero counts only if its width is under a fifth of its energy, and this one's width is more than that energy. The mean ε has no plasmon up to 24 eV.", "The mean ε₂ of the transitions between bands is already over 1 at 0.3 eV, the lowest energy that is looked at, so no onset is given.", "The absorption of a small sphere of it in water has no strong, clear peak between 0.5 and 5 eV, but rises to 71 μm² per μm³ by 5 eV. The sphere's plasmon needs ε₁ near −3.5 and a small ε₂."]}, "run_times": {"this_property": ["r²SCAN single point with independent-particle optics (8 atoms, 900 k-points, 225-point k-mesh for the optics, 131 bands, k·p interpolation between the k-points, spin-polarised): 60 s on 16 vCPUs (AMD EPYC)."]}}